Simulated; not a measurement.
{"series": "desorption of a radical, as the face changes (reaction: Cl* → Cl(g); crystal: InAs; cover of the other sites: none; other atom's group: nothing)", "what_changes": "the face", "about": "These values are gathered from the members' own records, and the series may have further members that aren't given here. A pair of members is compared in the methods that have both. The methods disagree on it if two put it in opposite orders, each by more than any stated margin, and it's otherwise too close to tell if one is within that margin. Signs are counted likewise. A percentage is null where the mean size is within the margin. Agreement between methods doesn't show that they're right.", "quantities": [{"quantity": "the desorption energy, in eV", "methods_and_checks": ["Plane-wave PAW DFT on slabs in the DFT code, with no zero-point terms. A learned potential proposed the structures, r²SCAN+rVV10 converged them, and any other method is a single point on those. Too few measurements were found to check this sort of step. Against the measured barrier to methyl's desorption from GaAs(001), whose face and coverage needn't be ours, r²SCAN+rVV10 was 0.37 eV too low (19% of its size). On the same structures the error was 0.26 eV (13%) in HSE06-D3(BJ), 0.36 eV (18%) in rev-vdW-DF2, 0.74 eV (38%) in RPBE. RPBE has no dispersion term, so can put a state that dispersion binds, as it does a large adsorbed molecule, far too high. The methods' agreement is therefore also counted without it."], "members": [{"member": "(001)-β2(2×4), at a surface As atom", "r²SCAN+rVV10": 2.05, "HSE06-D3(BJ)": 2.04, "rev-vdW-DF2": 2.12, "RPBE": 1.8}, {"member": "(110), at a surface In atom", "note": "The program warned of one of its states in HSE06-D3(BJ).", "r²SCAN+rVV10": 2.53, "HSE06-D3(BJ)": 2.29, "rev-vdW-DF2": 2.61, "RPBE": 2.22}, {"member": "(111)B-2×2, at a surface As adatom", "r²SCAN+rVV10": 1.62, "HSE06-D3(BJ)": 1.55, "rev-vdW-DF2": 1.69, "RPBE": 1.44}], "agreement": {"margin": 0.03, "all methods but RPBE": {"on_each_member's_sign": {"agree": 3, "disagree": 0}, "on_each_pair's_order": {"agree": 3, "disagree": 0}}, "all methods": {"on_each_member's_sign": {"agree": 3, "disagree": 0}, "on_each_pair's_order": {"agree": 3, "disagree": 0}}, "HSE06-D3(BJ) against r²SCAN+rVV10": {"on_each_member's_sign": {"agree": 3, "disagree": 0}, "on_each_pair's_order": {"agree": 3, "disagree": 0}, "mean_difference": -0.107, "mean_absolute_difference_as_percent_of_the_mean_size": 5.2, "mean_absolute_difference_in_changes_between_members_as_percent_of_their_mean_size": 25.3}, "rev-vdW-DF2 against r²SCAN+rVV10": {"on_each_member's_sign": {"agree": 3, "disagree": 0}, "on_each_pair's_order": {"agree": 3, "disagree": 0}, "mean_difference": 0.0733, "mean_absolute_difference_as_percent_of_the_mean_size": 3.5, "mean_absolute_difference_in_changes_between_members_as_percent_of_their_mean_size": 1.1}, "RPBE against r²SCAN+rVV10": {"on_each_member's_sign": {"agree": 3, "disagree": 0}, "on_each_pair's_order": {"agree": 3, "disagree": 0}, "mean_difference": -0.247, "mean_absolute_difference_as_percent_of_the_mean_size": 11.9, "mean_absolute_difference_in_changes_between_members_as_percent_of_their_mean_size": 14.3}}}]}